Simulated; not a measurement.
{"formula": "Mn2P2O7", "space_group": "C2/m", "property": "the electronic and static permittivities, Born charges and optical vibrations at Γ", "method": {"name": "the dielectric response, starting from the crystal as relaxed in revPBE", "program": "our DFT code", "run_in": "revPBE", "as_run": ["Our DFT code calculated the response to a field and the vibrations at Γ by perturbation theory in revPBE, for the relaxed crystal, in its magnetic order."], "by_quantity": ["birefringence: revPBE, of the electrons alone, at long wavelengths; in size", "refractive index: revPBE, of the electrons alone, at long wavelengths"], "in_general": "Perturbation theory gives the electronic permittivity and, except in most magnets, the Born charges. Where it can't take the ground state's functional, another stands in. Harmonic vibrations give the ions' part. Against measurements, r²SCAN's electronic permittivity was typically 5% off (HSE06's 2%), at worst 31% high or 66% low, and the top frequency 3%. Across 120 crystals, r²SCAN's static permittivity was typically 4% off below 20, and 21% above. Our DFT code gives the electrons' response and force constants. A repeat uses VASP. Our own scripts take slopes where runs give only forces or Berry phases, impose symmetry and sum rules, find the modes, and apply Gonze and Lee's formulas."}, "notes": ["Our DFT code calculated the response to a field and the vibrations at Γ by perturbation theory in revPBE, for the relaxed crystal, in its magnetic order."], "values": {"electronic_permittivity": 3.36, "static_permittivity": 16.3, "refractive_index": 1.832, "birefringence": 0.05, "lowest_optical_vibration_at_Γ_in_cm⁻¹": 64, "highest_vibration_at_Γ_without_the_longitudinal_shift_in_cm⁻¹": 1027, "highest_vibration_at_Γ_with_the_longitudinal_shift_in_cm⁻¹": 1135}, "structure": {"cell": {"a": 6.798, "b": 8.718, "c": 4.645, "beta": 103.66}, "sites": [["Mn", "4g", 0, 0.3103, 0], ["P", "4i", 0.213, 0, 0.4069], ["O", "2c", 0, 0, 0.5], ["O", "4i", 0.3727, 0, 0.7055], ["O", "8j", 0.2207, 0.147, 0.2246]], "relaxed_in": "revPBE", "starting_structure": "a calculated one from the Materials Project"}, "notes_on_the_results": {"notes": ["Electronic permittivity ε∞, with the ions held: 3.41 along b, and from 3.24 to 3.42 in the plane of a and c, with a mean of 3.36. Well below the gap and above the vibrations, the mean gives a refractive index of 1.832, and the birefringence is 0.050.", "Born charges in e, as means over directions: Mn +2.60 (principal values +2.31, +2.74 and +2.76), P +3.97 (principal values +3.64, +3.99 and +4.28), O1 −2.15 (principal values −4.55, −1.00 and −0.91), O2 −1.88 (principal values −2.92, −1.54 and −1.17), O3 −1.81 (principal values −2.78, −1.56 and −1.08).", "Static permittivity, with the ions free and the cell held: 10.4 along b, and from 9.77 to 28.7 in the plane of a and c, with a mean of 16.3. Of the 12.9 that the ions add to the mean, 6.79 comes from the vibration at 79 cm⁻¹ (kinetic energy 50% Mn, 40% O and 10% P), 1.37 from that at 218 cm⁻¹ (52% Mn and 40% O) and 1.12 from that at 121 cm⁻¹ (80% O and 18% Mn). The lowest vibration that adds 0.1 or more is at 64 cm⁻¹ (90% O), and adds 0.81. The polar vibrations' mean frequency, weighted by what each adds and taken over inverse squares, is 95 cm⁻¹.", "Optical vibrations at Γ, without the longitudinal shift, run from 64 to 1027 cm⁻¹, and number 30. The lowest one's kinetic energy is 90% O, and the highest one's 55% O and 45% P. With the field that a long polar wave brings, the highest frequency in any direction is 1135 cm⁻¹."]}, "run_times": {"this_calculation": ["Our DFT code, revPBE DFPT Γ-point phonons, permittivity and Born charges with their ground state (22 atoms, 63 k-points, 192-point k-mesh for the field's response in a reduced basis, spin-polarised): 14 min on 16 vCPUs (Intel Xeon)."]}}